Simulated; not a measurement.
{"formula": "Fe", "space_group": "Im-3m", "property": "the elastic constants, and the bulk, shear and Young's moduli", "method": {"name": "small strains, starting from the crystal as relaxed in r²SCAN", "program": "VASP 6.6.1", "run_in": "r²SCAN", "as_run": ["VASP strained the relaxed crystal, in r²SCAN."], "in_general": "The cell is strained slightly along each independent direction, its atoms are relaxed, and the elastic constants are read from the stresses, in the ground state's own method and magnetic order. The moduli are Hill's means for a dense polycrystal at 0 K. They say how a perfect crystal gives at first, and nothing of when it yields or breaks. Our DFT code, VASP or ABINIT gives the forces and stresses, and our own scripts fit the constants to them. Outside our DFT code they also relax the atoms, and they correct VASP's stress for its cutoff."}, "notes": ["VASP strained the relaxed crystal, in r²SCAN."], "values": {"bulk_modulus_in_GPa": 179, "shear_modulus_in_GPa": 67, "Young's_modulus_in_GPa": 178}, "structure": {"cell": {"a": 2.861}, "sites": [["Fe", "2a", 0, 0, 0]], "relaxed_in": "r²SCAN", "starting_structure": "a measured one from the Crystallography Open Database"}, "notes_on_the_results": {"notes": ["Elastic constants in GPa (atoms relaxed under strains of about 2%): C₁₁ = 225, C₁₂ = 155, C₄₄ = 102.", "A polycrystal, by Hill's mean: bulk modulus 179 GPa, shear modulus 66.5 GPa, Young's modulus 178 GPa, Poisson's ratio 0.33."]}, "run_times": {"this_calculation": ["The learned potential PET-OMat, finite-difference Hessian to precondition DFT's relaxation, 3 runs (1 atom): 1 s each on 4 vCPUs (AMD EPYC), summing to 3 s.", "VASP, r²SCAN relaxation in a fixed cell for the elastic constants (1 atom, 33×33×33 k-mesh, spin-polarised, 1 step): 6.2 min on 32 vCPUs (AMD EPYC).", "VASP, r²SCAN relaxation in a fixed cell for the elastic constants, 2 runs (1 atom, 33×33×33 k-mesh, spin-polarised, 1 step): 1.8 to 11 min each on 16 vCPUs.", "Together these used 6.8 vCPU-hours."]}}